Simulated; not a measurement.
{"formula": "V", "space_group": "Im-3m", "property": "sound speeds, the Debye temperature, and rough estimates of the thermal conductivity", "method": {"name": "Christoffel's equation for sound, starting from the crystal as relaxed in AM05", "program": "VASP 6.6.1", "run_in": "AM05", "by_quantity": ["Debye temperature, longitudinal speed of sound, transverse speed of sound: AM05, from the elastic constants"], "in_general": "The elastic constants, from strained cells in the ground state's own method, give the speeds and the Debye temperature. Cahill's model gives the conductivity of a glass, and Slack's formula a rough one for the crystal, with no scattering calculated and the anharmonicity guessed from Poisson's ratio. In our test on 51 measured crystals, with r²SCAN's elastic constants, Slack's was typically off by a factor of 2.6, either way. The ground state's own program gives the stresses. Our own scripts fit the elastic constants to them, and apply the published formulas."}, "structure": {"cell": {"a": 2.957}, "sites": [["V", "2a", 0, 0, 0]], "relaxed_in": "AM05", "starting_structure": "a measured one from the Crystallography Open Database"}, "values": {"longitudinal_sound_speed_of_a_polycrystal_in_km/s": 6.14, "shear_sound_speed_of_a_polycrystal_in_km/s": 2.39, "Debye_mean_of_the_sound_speeds_in_km/s": 2.63, "highest_sound_speed_in_any_direction_in_km/s": 6.7, "lowest_sound_speed_in_any_direction_in_km/s": 1.88, "acoustic_impedance_of_a_polycrystal_in_MRayl": 40.2, "Debye_temperature_from_the_elastic_constants_in_K": 334, "least_lattice_thermal_conductivity_at_300_K_by_Cahill's_model_in_W/(m_K)": 0.94, "lattice_thermal_conductivity_at_300_K_by_Slack's_formula_in_W/(m_K)": null}, "notes_on_the_results": {"notes": ["Sound, from the elastic constants by VASP's AM05: in a polycrystal 6.14 km/s lengthwise and 2.39 in shear, from a bulk modulus of 197 GPa, a shear modulus of 37.3 GPa and a density of 6.54 g/cm³. Its acoustic impedance is 40.2 MRayl.", "The three waves' speeds in km/s are 6.70, 1.88 and 1.88 along a. Over all directions they range from 1.88 to 6.70.", "Debye temperature: 334 K, from a mean speed of 2.63 km/s, which is over the single crystal's directions and weights the slowest waves most.", "Cahill's model gives 0.94 W/(m K) at 300 K for the conductivity that its lattice would have as a glass, which is roughly the least that it could have.", "In AM05 it is a metal, whose electrons carry and scatter heat, so Slack's estimate is left out."]}, "run_times": {"this_calculation": ["The learned potential PET-OMat, finite-difference Hessian to precondition DFT's relaxation, 2 runs (1 atom): 1 s each on 4 vCPUs (AMD EPYC).", "VASP, AM05 relaxation in a fixed cell for the elastic constants, 2 runs (1 atom, 32×32×32 k-mesh, 1 step): 94 to 97 s each on 16 vCPUs (AMD EPYC).", "Together these used 51 vCPU-minutes."]}}